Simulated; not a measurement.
{"formula": "Rb2U3O8(SeO3)2", "space_group": "P-1", "property": "relaxed structure and formation energy", "method": {"name": "r²SCAN", "program": "dft", "known_error": "On compounds of Pa to Cm in our tests, with or without rVV10, it missed over 50 measured formation enthalpies by 0.07 to 0.08 eV per atom and 147 volumes by 2.2% on average. Its competing phases and elements may have used any of our builds. Put on one zero, their energies agreed within 0.13 meV per atom in nine of ten, but about one magnetic run in fifty ended in another state."}, "notes": ["A learned potential took the relaxation's first steps, and DFT finished it. No distortion of lower symmetry was looked for, except any that an order of spins or orbitals brings, so the crystal may be unstable against one.", "The values with spin–orbit coupling rest on a further run, with no atom moved. All the others leave it out. With Pa to Cm we haven't tested the coupling's effect on the formation energy against measurement, and it can differ much between functionals and between programs.", "The hull is built from a list of measured and predicted phases of these elements, in the same method. Most of those were relaxed by a learned potential and then loosely by DFT, which in a few left the potential's cell as it was.", "In our tests the cohesive energies of Th to Cm missed by up to 1 eV per atom.", "A label such as U1 counts that element's sites, in the structure's order.", "The formation energy is relative to bcc Rb, α-U, trigonal Se and O₂ molecules.", "Our list of phases has no other structure of this formula, so none was compared.", "Uranium has no stable isotope, so this crystal is radioactive.", "Where empty 5f levels set the gap, that in r²SCAN can be far narrower than a hybrid functional's, and we haven't tested it against measurement.", "With spin–orbit coupling a gap in r²SCAN is usually too narrow, so it needn't be nearer the real one than the gap without."], "structure": {"cell": {"a": 7.077, "b": 7.302, "c": 8.463, "alpha": 108.67, "beta": 102.43, "gamma": 100.56}, "sites": [["Rb", "2i", 0.2963, 0.629, 0.1632], ["U", "1a", 0, 0, 0], ["U", "2i", 0.4038, 0.8158, 0.7719], ["Se", "2i", 0.1659, 0.3163, 0.4404], ["O", "2i", 0.0462, 0.2077, 0.9287], ["O", "2i", 0.0441, 0.7352, 0.7282], ["O", "2i", 0.2686, 0.5621, 0.4843], ["O", "2i", 0.2878, 0.197, 0.3042], ["O", "2i", 0.3148, 0.9764, 0.0106], ["O", "2i", 0.3812, 0.0061, 0.6816], ["O", "2i", 0.4169, 0.6099, 0.8461]], "relaxed_in": "r²SCAN", "before_relaxation": {"source": "a guess, made by putting other elements into another crystal's structure, and relaxing or resizing it with learned potentials", "space_group": "P-1", "cell": {"a": 7.125, "b": 7.502, "c": 8.55, "alpha": 110.33, "beta": 103.18, "gamma": 99.57}, "sites": [["Rb", "2i", 0.3029, 0.6267, 0.1642], ["U", "1a", 0, 0, 0], ["U", "2i", 0.402, 0.8157, 0.7732], ["Se", "2i", 0.1732, 0.3213, 0.4415], ["O", "2i", 0.0323, 0.2034, 0.9304], ["O", "2i", 0.0452, 0.7474, 0.7257], ["O", "2i", 0.2584, 0.5639, 0.485], ["O", "2i", 0.2934, 0.2115, 0.2985], ["O", "2i", 0.3153, 0.9844, 0.0072], ["O", "2i", 0.3882, 0.0014, 0.6831], ["O", "2i", 0.4104, 0.6155, 0.8483]]}}, "values": {"formation_energy_eV_per_atom": -2.505, "energy_above_hull_meV_per_atom": 0, "cohesive_energy_eV_per_atom": 5.49, "band_gap_eV": 2.25, "gap_is_direct": true, "least_direct_gap_eV": 2.25, "density_g_per_cm3": 5.4, "volume_Å3_per_atom": 18.54, "magnetic_order": "none", "formation_energy_with_spin_orbit_eV_per_atom": -2.521, "band_gap_with_spin_orbit_eV": 1.84, "least_direct_gap_with_spin_orbit_eV": 1.89, "dimensions_of_bonding": 3, "is_polar": false, "nearest_neighbours_Å": {"Se–O": 1.69, "U–O": 1.8, "Rb–O": 2.88}, "neighbours": {"Rb": "7 O at 2.88 to 3.19 Å [2 more O at 3.71 to 3.73 Å]", "U1": "8 O (2 at 1.81, 2 at 2.25 and 4 at 2.61 to 2.67 Å, the nearest two 180° apart) [distorted UO₈ hexagonal bipyramid]", "U2": "7 O (2 at 1.80 to 1.82 and 5 at 2.27 to 2.42 Å, the nearest two 176° apart) [distorted UO₇ pentagonal bipyramid]", "Se": "3 O (1 at 1.69, 1 at 1.70 and 1 at 1.71 Å) [SeO₃ trigonal pyramid]", "O1 and O7": "1 U at 1.81 to 1.82 Å and 2 Rb at 2.91 to 3.02 Å", "O2 and O4": "1 Se at 1.70 to 1.71 Å and 2 U at 2.41 to 2.67 Å", "O3": "1 Se at 1.69 Å, 1 U at 2.39 Å and 1 Rb at 2.95 Å", "O5": "3 U (1 at 2.25, 1 at 2.27 and 1 at 2.28 Å) and 1 Rb at 3.19 Å", "O6": "1 U at 1.80 Å and 1 Rb at 2.88 Å"}, "shortest_distances_of_other_pairs_Å": {"U–U": 3.71}, "lowest_mixture_of_other_formulas": [{"formula": "UO2(SeO3)", "space_group": "P2_1/m", "share_of_atoms": 0.5, "formation_energy_eV_per_atom": -2.212, "structure_is_from": "the Materials Project"}, {"formula": "Rb2U2O7", "space_group": "Imma", "share_of_atoms": 0.393, "formation_energy_eV_per_atom": -3.064, "structure_is_by_analogy": true}, {"formula": "Rb2Se2O5", "space_group": "P1", "share_of_atoms": 0.107, "formation_energy_eV_per_atom": -1.337, "structure_is_from": "Alexandria"}], "energy_above_that_mixture_meV_per_atom": -51}, "notes_on_the_results": {"notes": ["Through its 8 O, U1 shares edges with 4 U and 2 Se. Through its 7 O, U2 shares edges with 3 U, and corners with 3 Se. Through its 3 O, Se shares an edge with 1 U, and corners with 3 U. That count leaves out Rb.", "The Rb₂U₂O₇ in the mixture lies 12 meV per atom below a measured form, which is in space group P2_1/c (COD 1529012).", "No moments survive from a start with parallel spins.", "The band gap is direct, at Γ. The conduction bands are as low at the zone-boundary point k = (0, 0.5, −0.5), to within 0.01 eV. Here k is in the reciprocal axes of the conventional cell."]}, "run_times": {"relaxation_and_ground_state": ["The learned potential PET-OMat, first guess at the structure, which DFT may not use (21 atoms): 11 s on 4 vCPUs (Intel Xeon).", "r²SCAN single point, 2 runs (21 atoms): 7 s (36 k-points, spin-polarised) and 29 s (120 k-points) on 16 vCPUs.", "r²SCAN single point (21 atoms, 18 k-points): 17 s on 4 vCPUs (Intel Xeon).", "r²SCAN relaxation (21 atoms, 36 k-points, 13 steps): 99 s on 16 vCPUs (Intel Xeon).", "r²SCAN single point with band energies, 2 runs (21 atoms, 36 k-points): 9 s (bands at 144 k-points) and 14 s (bands at 29 k-points) on 16 vCPUs.", "r²SCAN+SOC single point with band energies, 2 runs (21 atoms, 18 k-points): 13 s (with a search for the band edges over many further k-points) and 27 s (bands at 14 k-points) on 16 vCPUs.", "Together these used 55 vCPU-minutes."]}}